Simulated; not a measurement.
{"formula": "C7H3O2N2Cl", "space_group": "P-1", "property": "refractive index and optical absorption", "method": {"name": "r²SCAN+rVV10 by independent particles, moved to HSE06's gap, without excitons, local fields, phonons or spin–orbit coupling", "program": "dft", "known_error": "In our tests on three crystals of molecules or rare-gas atoms the refractive index was 6 to 9% too high, partly because their relaxed cells are denser than the measured ones."}, "notes": ["Local fields, which are strong in a molecule or a molecular ion, would lower the index most along its bonds, and can halve the birefringence, though they hardly changed a carbonate's.", "The onsets rest on HSE06's gap, which is too narrow in such crystals, and leave out excitons, which lower a real edge and so take back much of that error, or reverse it. In our two tests, that gap lay 0.3 and 0.4 eV above the measured edge of absorption.", "Coordinates of k are in the reciprocal axes of the conventional cell.", "The remaining notes are on the crystal's structure and ground state.", "In a crystal of molecules, the gap in r²SCAN+rVV10 was typically 35 to 45% narrower than by G₀W₀ in our tests."], "caution": "The crystal's structure or ground state is in some doubt; see the notes after the results.", "structure": {"cell": {"a": 7.014, "b": 7.664, "c": 7.437, "alpha": 110.58, "beta": 91.28, "gamma": 105.16}, "sites": [["C", "2i", 0.0556, 0.1775, 0.2895], ["C", "2i", 0.1009, 0.8764, 0.2851], ["C", "2i", 0.095, 0.218, 0.7971], ["C", "2i", 0.1384, 0.9143, 0.7987], ["C", "2i", 0.1779, 0.0756, 0.3313], ["C", "2i", 0.2147, 0.1135, 0.8396], ["C", "2i", 0.4147, 0.2109, 0.9286], ["H", "2i", 0.1952, 0.7943, 0.3112], ["H", "2i", 0.155, 0.3728, 0.8308], ["H", "2i", 0.2272, 0.8309, 0.8328], ["O", "2i", 0.0944, 0.4494, 0.2143], ["O", "2i", 0.2065, 0.4887, 0.5044], ["N", "2i", 0.1259, 0.3878, 0.3394], ["N", "2i", 0.4235, 0.7098, 0.9969], ["Cl", "2i", 0.423, 0.1888, 0.4253]], "relaxed_in": "r²SCAN+rVV10", "starting_structure": "a measured one from the Crystallography Open Database"}, "values": {"refractive_index_at_long_wavelengths": 1.83, "electronic_permittivity": 3.36, "refractive_index_at_589_nm": 1.9, "refractive_index_at_589_nm_by_polarisation": {"at 35° from c": 1.57, "at 9° from b": 1.88, "at 40° from a": 2.19}, "birefringence_at_long_wavelengths": 0.545, "birefringence_at_589_nm": 0.618, "abbe_number": 17, "onset_of_direct_absorption_at_1_per_μm_eV": 3.78, "onset_above_band_gap_eV": 0.05, "onset_of_direct_absorption_at_10_per_μm_eV": 4.24, "direct_absorption_at_589_nm_per_μm": 0, "efficiency_of_an_ideal_solar_cell_0.5_μm_thick_by_direct_absorption_percent": 0.3}, "ground_state": {"method": "r²SCAN+rVV10", "program": "dft", "energy_above_hull_meV_per_atom": 528, "magnetic_order": "none"}, "notes_on_the_results": {"notes": ["Every transition is moved up by 0.90 eV, which makes the least direct gap 3.78 eV, as in HSE06. The band gap in HSE06 is 3.73 eV, and without phonons nothing is absorbed between the two.", "The transition across r²SCAN+rVV10's least direct gap, at a point near k = (0.05, −0.23, 0.44), is weak: its Kane energy 2|p|²/m is 0.10 eV, as a mean over polarisations. The first transition at that point whose mean Kane energy is 1 eV or more lies 1.34 eV higher.", "Some polarisation reaches 1 per μm at 3.78 eV, and at 4.88 eV all of them do, a spread of 1.10 eV. The first polarisation lies at 31° from a and the last at 36° from c, 85° apart.", "Up to 11 eV, the mean ε₂, smoothed by 0.1 eV, has 5 peaks, of which the lowest in energy and the most prominent are 2.0 at 4.6 eV, 10 at 5.1 eV, 3.5 at 6.0 eV and 2.9 at 9.4 eV.", "The remaining notes are on the crystal's structure and ground state.", "The crystal's relaxation moved far from the starting structure.", "Its volume ends 7% smaller than in the measured structure from which it began. The calculation leaves out thermal and zero-point expansion."]}, "run_times": {"this_property": ["HSE06 single point with band energies (30 atoms, 36 k-points, bands at 7 k-points): 21 s on 16 vCPUs (AMD EPYC).", "r²SCAN+rVV10 single point with independent-particle optics (30 atoms, 48 k-points, 142 bands, k·p interpolation between the k-points): 25 s on 16 vCPUs (AMD EPYC).", "r²SCAN+rVV10 single point with independent-particle optics (30 atoms, 48 k-points, 1 k-point for the optics, 45 empty bands): 16 s on 16 vCPUs (AMD EPYC).", "Together these used 17 vCPU-minutes."]}}